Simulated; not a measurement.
{"material": "amorphous Si₀.₈Zr₀.₂O₁.₄₅N₀.₃₆ on 4H-SiC", "family": "amorphous insulators on GaN and silicon carbide", "design": {"channel": "4H-SiC", "host": "Si", "guest": "Zr", "share": 0.2, "nitrogen": 0.2}, "what": "one periodic stack of amorphous Si₀.₈Zr₀.₂O₁.₄₅N₀.₃₆ and 4H-SiC(0001), with two interfaces", "formula": "Zr8C120H24N16O66Si151", "method": "Quenched from the melt with the learned potential PET-MAD, and partly relaxed in r²SCAN with the channel's inner planes held. The barriers use this stack's line-up, HSE06 edges for the channel, and dielectric-dependent PBE0 edges for the vibrating glass. The channel is two mirrored halves, whose backs are capped with hydrogen and face each other across a gap.", "check_against_measurements": {"summary": "Barriers for holes were compared with 18 photoemission values from three groups, mostly of simple oxides on GaN. A change of insulator within one group's values was 0.63 eV off, against 1.03 eV for predicting no change, but among the metal oxides alone it was hardly better than predicting no change. Barriers for electrons failed the same check (1.6 eV off, no better than no change), and oxynitrides, the interface's own dipole and the other properties are unchecked.", "properties": {"barrier for holes": {"bar": "missed, with an error in a change of 0.63 eV, where 0.5 was allowed and predicting no change gives 1.03", "least_change_taken_as_resolved": "0.65 eV"}}, "failed": {"barrier for electrons": "an error in a change of 1.63 eV, against a bar of 0.50 and 1.60 for predicting no change"}}, "known_limit": "Against 12 measured cases on GaN and SiC, ten of this method's conduction edges were within about 0.8 eV, as often high as low. MgO's was about 3 eV too low, and that of an oxide of Al and Ti 1.5 eV too high. So a change in the barrier for electrons between insulators was no better than predicting none.", "caveats": ["By our own rule, a cell is partly crystallised if its cations' strongest Bragg peak is over half a perfect crystal's. Glassy ones have 0.15 to 0.4 of it, and some lie between.", "The hybrid's gaps of these glasses can miss those of real films by about 2 eV either way. Silica's is 9.9 eV against a measured 8.9 (Afanas'ev and Stesmans, 2000), and MgO's barriers on GaN are 2.3 eV for holes and 0.1 for electrons, against a measured 1.2 and 2.8 (Supardan and colleagues, 2019)."], "against_photoemission": "This very pair wasn't compared. In the check's SiO₂ on 4H-SiC, the insulator's conduction edge over the channel's valence edge is 0.13 eV above one group's measured value, and the barrier for holes is 0.88 eV above one group's measured value. Nitrogen moves the valence edge, and this design may miss by another amount.", "quench_ps": 13.8, "partly_crystallised": false, "strongest_bragg_peak_of_the_cations": 0.331, "barriers_ev": {"electrons": 1.903, "holes": 1.743}, "r2scan_gap_at_one_k_point_ev": 1.3, "largest_force_left_ev_angstrom": 0.116, "structure_from_learned_potential": {"lattice_angstrom": [[9.228, 5.328, 0.0], [-9.228, 5.328, 0.0], [0.0, 0.0, 45.809]], "sites_fractional": [["Si", 0.9942, 0.5018, 0.5992], ["Si", 0.1663, 0.8327, 0.5961], ["Si", 0.9982, 0.9918, 0.6008], ["Si", 0.1582, 0.3328, 0.5978], ["Si", 0.3313, 0.6657, 0.5966], ["Si", 0.3301, 0.1665, 0.6003], ["Si", 0.4964, 0.4989, 0.5989], ["Si", 0.6627, 0.8354, 0.5983], ["Si", 0.4996, 0.0031, 0.5979], ["Si", 0.6635, 0.3336, 0.5962], ["Si", 0.8286, 0.6653, 0.5968], ["Si", 0.8306, 0.1688, 0.5971], ["C", 0.1634, 0.6645, 0.5834], ["C", 0.3326, 0.0022, 0.5849], ["C", 0.1615, 0.1638, 0.5863], ["C", 0.3301, 0.4974, 0.5846], ["C", 0.4979, 0.8353, 0.5844], ["C", 0.4956, 0.3322, 0.585], ["C", 0.6618, 0.6672, 0.5848], ["C", 0.8343, 0.0004, 0.5862], ["C", 0.6643, 0.1668, 0.583], ["C", 0.8294, 0.4998, 0.5841], ["C", 0.9977, 0.831, 0.584], ["C", 0.9949, 0.3355, 0.5843], ["Si", 0.1657, 0.6658, 0.5428], ["Si", 0.3336, 0.0009, 0.5434], ["Si", 0.1654, 0.1656, 0.5441], ["Si", 0.3328, 0.4992, 0.5433], ["Si", 0.4997, 0.834, 0.5431], ["Si", 0.4987, 0.3328, 0.5435], ["Si", 0.6654, 0.6667, 0.5433], ["Si", 0.8342, 0.0001, 0.5438], ["Si", 0.6662, 0.1665, 0.5425], ["Si", 0.8331, 0.5, 0.543], ["Si", 0.9996, 0.8333, 0.543], ["Si", 0.9991, 0.3341, 0.5431], ["C", 0.1667, 0.5, 0.5296], ["C", 0.3333, 0.8333, 0.5296], ["C", 0.1667, 1.0, 0.5296], ["C", 0.3333, 0.3333, 0.5296], ["C", 0.5, 0.6667, 0.5296], ["C", 0.5, 0.1667, 0.5296], ["C", 0.6667, 0.5, 0.5296], ["C", 0.8333, 0.8333, 0.5296], ["C", 0.6667, 1.0, 0.5296], ["C", 0.8333, 0.3333, 0.5296], ["C", 0.0, 0.6667, 0.5296], ["C", 0.0, 0.1667, 0.5296], ["Si", 0.1667, 0.5, 0.4883], ["Si", 0.3333, 0.8333, 0.4883], ["Si", 0.1667, 1.0, 0.4883], ["Si", 0.3333, 0.3333, 0.4883], ["Si", 0.5, 0.6667, 0.4883], ["Si", 0.5, 0.1667, 0.4883], ["Si", 0.6667, 0.5, 0.4883], ["Si", 0.8333, 0.8333, 0.4883], ["Si", 0.6667, 1.0, 0.4883], ["Si", 0.8333, 0.3333, 0.4883], ["Si", 0.0, 0.6667, 0.4883], ["Si", 0.0, 0.1667, 0.4883], ["C", 0.1667, 0.6667, 0.4745], ["C", 0.3333, 0.0, 0.4745], ["C", 0.1667, 0.1667, 0.4745], ["C", 0.3333, 0.5, 0.4745], ["C", 0.5, 0.8333, 0.4745], ["C", 0.5, 0.3333, 0.4745], ["C", 0.6667, 0.6667, 0.4745], ["C", 0.8333, 0.0, 0.4745], ["C", 0.6667, 0.1667, 0.4745], ["C", 0.8333, 0.5, 0.4745], ["C", 0.0, 0.8333, 0.4745], ["C", 0.0, 0.3333, 0.4745], ["Si", 0.1667, 0.6667, 0.4333], ["Si", 0.3333, 0.0, 0.4333], ["Si", 0.1667, 0.1667, 0.4333], ["Si", 0.3333, 0.5, 0.4333], ["Si", 0.5, 0.8333, 0.4333], ["Si", 0.5, 0.3333, 0.4333], ["Si", 0.6667, 0.6667, 0.4333], ["Si", 0.8333, 0.0, 0.4333], ["Si", 0.6667, 0.1667, 0.4333], ["Si", 0.8333, 0.5, 0.4333], ["Si", 0.0, 0.8333, 0.4333], ["Si", 0.0, 0.3333, 0.4333], ["C", 1.0, 0.5, 0.4197], ["C", 0.1667, 0.8333, 0.4197], ["C", 0.0, 0.0, 0.4197], ["C", 0.1667, 0.3333, 0.4197], ["C", 0.3333, 0.6667, 0.4197], ["C", 0.3333, 0.1667, 0.4197], ["C", 0.5, 0.5, 0.4197], ["C", 0.6667, 0.8333, 0.4197], ["C", 0.5, 1.0, 0.4197], ["C", 0.6667, 0.3333, 0.4197], ["C", 0.8333, 0.6667, 0.4197], ["C", 0.8333, 0.1667, 0.4197], ["Si", 1.0, 0.5, 0.3784], ["Si", 0.1667, 0.8333, 0.3784], ["Si", 0.0, 0.0, 0.3784], ["Si", 0.1667, 0.3333, 0.3784], ["Si", 0.3333, 0.6667, 0.3784], ["Si", 0.3333, 0.1667, 0.3784], ["Si", 0.5, 0.5, 0.3784], ["Si", 0.6667, 0.8333, 0.3784], ["Si", 0.5, 1.0, 0.3784], ["Si", 0.6667, 0.3333, 0.3784], ["Si", 0.8333, 0.6667, 0.3784], ["Si", 0.8333, 0.1667, 0.3784], ["C", 0.1667, 0.6667, 0.3646], ["C", 0.3333, 0.0, 0.3646], ["C", 0.1667, 0.1667, 0.3646], ["C", 0.3333, 0.5, 0.3646], ["C", 0.5, 0.8333, 0.3646], ["C", 0.5, 0.3333, 0.3646], ["C", 0.6667, 0.6667, 0.3646], ["C", 0.8333, 0.0, 0.3646], ["C", 0.6667, 0.1667, 0.3646], ["C", 0.8333, 0.5, 0.3646], ["C", 0.0, 0.8333, 0.3646], ["C", 0.0, 0.3333, 0.3646], ["H", 0.1667, 0.6667, 0.3412], ["H", 0.3333, 0.0, 0.3412], ["H", 0.1667, 0.1667, 0.3412], ["H", 0.3333, 0.5, 0.3412], ["H", 0.5, 0.8333, 0.3412], ["H", 0.5, 0.3333, 0.3412], ["H", 0.6667, 0.6667, 0.3412], ["H", 0.8333, 0.0, 0.3412], ["H", 0.6667, 0.1667, 0.3412], ["H", 0.8333, 0.5, 0.3412], ["H", 0.0, 0.8333, 0.3412], ["H", 0.0, 0.3333, 0.3412], ["Si", 0.0023, 0.5092, 0.9996], ["Si", 0.1688, 0.8359, 0.004], ["Si", 0.006, 0.0029, 0.0007], ["Si", 0.1764, 0.3398, 0.9988], ["Si", 0.3375, 0.6763, 0.0011], ["Si", 0.336, 0.1679, 0.0011], ["Si", 0.5023, 0.5066, 0.9984], ["Si", 0.6643, 0.8353, 0.9989], ["Si", 0.5045, 0.0048, 0.0009], ["Si", 0.6754, 0.3406, 0.9955], ["Si", 0.8364, 0.6752, 0.9991], ["Si", 0.8396, 0.1718, 0.9979], ["C", 0.1689, 0.6696, 0.015], ["C", 0.3373, 0.003, 0.015], ["C", 0.1705, 0.1718, 0.0142], ["C", 0.3371, 0.5068, 0.0135], ["C", 0.5037, 0.839, 0.0151], ["C", 0.5049, 0.3374, 0.0111], ["C", 0.667, 0.6712, 0.013], ["C", 0.836, 0.0023, 0.0117], ["C", 0.6723, 0.1733, 0.0118], ["C", 0.8339, 0.5031, 0.0133], ["C", 0.0035, 0.838, 0.0153], ["C", 0.0058, 0.3392, 0.0115], ["Si", 0.1666, 0.6665, 0.0557], ["Si", 0.3342, 0.0006, 0.0558], ["Si", 0.1673, 0.1678, 0.0551], ["Si", 0.3341, 0.5011, 0.0547], ["Si", 0.5008, 0.834, 0.0554], ["Si", 0.5019, 0.3347, 0.0539], ["Si", 0.6663, 0.6673, 0.0544], ["Si", 0.8334, 0.0002, 0.0542], ["Si", 0.6683, 0.1689, 0.054], ["Si", 0.8326, 0.4997, 0.0543], ["Si", 1.0, 0.8336, 0.0557], ["Si", 0.0009, 0.3343, 0.054], ["C", 0.1667, 0.5, 0.0686], ["C", 0.3333, 0.8333, 0.0686], ["C", 0.1667, 1.0, 0.0686], ["C", 0.3333, 0.3333, 0.0686], ["C", 0.5, 0.6667, 0.0686], ["C", 0.5, 0.1667, 0.0686], ["C", 0.6667, 0.5, 0.0686], ["C", 0.8333, 0.8333, 0.0686], ["C", 0.6667, 1.0, 0.0686], ["C", 0.8333, 0.3333, 0.0686], ["C", 0.0, 0.6667, 0.0686], ["C", 0.0, 0.1667, 0.0686], ["Si", 0.1667, 0.5, 0.1099], ["Si", 0.3333, 0.8333, 0.1099], ["Si", 0.1667, 1.0, 0.1099], ["Si", 0.3333, 0.3333, 0.1099], ["Si", 0.5, 0.6667, 0.1099], ["Si", 0.5, 0.1667, 0.1099], ["Si", 0.6667, 0.5, 0.1099], ["Si", 0.8333, 0.8333, 0.1099], ["Si", 0.6667, 1.0, 0.1099], ["Si", 0.8333, 0.3333, 0.1099], ["Si", 0.0, 0.6667, 0.1099], ["Si", 0.0, 0.1667, 0.1099], ["C", 0.1667, 0.6667, 0.1237], ["C", 0.3333, 0.0, 0.1237], ["C", 0.1667, 0.1667, 0.1237], ["C", 0.3333, 0.5, 0.1237], ["C", 0.5, 0.8333, 0.1237], ["C", 0.5, 0.3333, 0.1237], ["C", 0.6667, 0.6667, 0.1237], ["C", 0.8333, 0.0, 0.1237], ["C", 0.6667, 0.1667, 0.1237], ["C", 0.8333, 0.5, 0.1237], ["C", 0.0, 0.8333, 0.1237], ["C", 0.0, 0.3333, 0.1237], ["Si", 0.1667, 0.6667, 0.1649], ["Si", 0.3333, 0.0, 0.1649], ["Si", 0.1667, 0.1667, 0.1649], ["Si", 0.3333, 0.5, 0.1649], ["Si", 0.5, 0.8333, 0.1649], ["Si", 0.5, 0.3333, 0.1649], ["Si", 0.6667, 0.6667, 0.1649], ["Si", 0.8333, 0.0, 0.1649], ["Si", 0.6667, 0.1667, 0.1649], ["Si", 0.8333, 0.5, 0.1649], ["Si", 0.0, 0.8333, 0.1649], ["Si", 0.0, 0.3333, 0.1649], ["C", 1.0, 0.5, 0.1785], ["C", 0.1667, 0.8333, 0.1785], ["C", 0.0, 0.0, 0.1785], ["C", 0.1667, 0.3333, 0.1785], ["C", 0.3333, 0.6667, 0.1785], ["C", 0.3333, 0.1667, 0.1785], ["C", 0.5, 0.5, 0.1785], ["C", 0.6667, 0.8333, 0.1785], ["C", 0.5, 1.0, 0.1785], ["C", 0.6667, 0.3333, 0.1785], ["C", 0.8333, 0.6667, 0.1785], ["C", 0.8333, 0.1667, 0.1785], ["Si", 1.0, 0.5, 0.2199], ["Si", 0.1667, 0.8333, 0.2199], ["Si", 0.0, 0.0, 0.2199], ["Si", 0.1667, 0.3333, 0.2199], ["Si", 0.3333, 0.6667, 0.2199], ["Si", 0.3333, 0.1667, 0.2199], ["Si", 0.5, 0.5, 0.2199], ["Si", 0.6667, 0.8333, 0.2199], ["Si", 0.5, 1.0, 0.2199], ["Si", 0.6667, 0.3333, 0.2199], ["Si", 0.8333, 0.6667, 0.2199], ["Si", 0.8333, 0.1667, 0.2199], ["C", 0.1667, 0.6667, 0.2336], ["C", 0.3333, 0.0, 0.2336], ["C", 0.1667, 0.1667, 0.2336], ["C", 0.3333, 0.5, 0.2336], ["C", 0.5, 0.8333, 0.2336], ["C", 0.5, 0.3333, 0.2336], ["C", 0.6667, 0.6667, 0.2336], ["C", 0.8333, 0.0, 0.2336], ["C", 0.6667, 0.1667, 0.2336], ["C", 0.8333, 0.5, 0.2336], ["C", 0.0, 0.8333, 0.2336], ["C", 0.0, 0.3333, 0.2336], ["H", 0.1667, 0.6667, 0.257], ["H", 0.3333, 0.0, 0.257], ["H", 0.1667, 0.1667, 0.257], ["H", 0.3333, 0.5, 0.257], ["H", 0.5, 0.8333, 0.257], ["H", 0.5, 0.3333, 0.257], ["H", 0.6667, 0.6667, 0.257], ["H", 0.8333, 0.0, 0.257], ["H", 0.6667, 0.1667, 0.257], ["H", 0.8333, 0.5, 0.257], ["H", 0.0, 0.8333, 0.257], ["H", 0.0, 0.3333, 0.257], ["O", 0.8124, 0.1795, 0.6329], ["O", 0.3047, 0.625, 0.8583], ["O", 0.3873, 0.5173, 0.7578], ["Si", 0.3415, 0.6373, 0.6684], ["N", 0.8135, 0.5228, 0.9119], ["N", 0.7092, 0.3683, 0.9574], ["Zr", 0.3967, 0.3434, 0.6666], ["Si", 0.1741, 0.995, 0.9532], ["N", 0.8994, 0.6616, 0.7737], ["Si", 0.6689, 0.1794, 0.6455], ["O", 0.1865, 0.9701, 0.6831], ["N", 0.8429, 0.6878, 0.9631], ["Si", 0.9011, 0.9758, 0.8864], ["Si", 0.6509, 0.0912, 0.7059], ["N", 0.3347, 0.7077, 0.9637], ["O", 0.292, 0.1395, 0.773], ["O", 0.3868, 0.6691, 0.8039], ["Si", 0.4983, 0.852, 0.9497], ["Zr", 0.5196, 0.7231, 0.7676], ["Si", 0.6346, 0.5827, 0.846], ["N", 0.321, 0.1645, 0.6378], ["O", 0.6186, 0.4795, 0.7576], ["O", 0.5816, 0.7002, 0.8429], ["Si", 0.3443, 0.4297, 0.941], ["O", 0.0394, 0.7578, 0.8825], ["Si", 0.1708, 0.1806, 0.8563], ["O", 0.1817, 0.979, 0.9196], ["N", 0.7431, 0.1515, 0.7355], ["O", 0.6566, 0.8474, 0.6336], ["O", 0.1752, 0.8434, 0.966], ["O", 0.0056, 0.9736, 0.7827], ["Zr", 0.1626, 0.5127, 0.8918], ["O", 0.2882, 0.4696, 0.6773], ["Si", 0.9363, 0.5348, 0.7585], ["O", 0.3355, 0.2262, 0.8649], ["O", 0.8229, 0.6662, 0.6324], ["O", 0.3256, 0.5285, 0.9176], ["O", 0.4388, 0.7841, 0.7362], ["O", 0.8941, 0.0588, 0.9161], ["O", 0.6304, 0.5286, 0.812], ["O", 0.3201, 0.9678, 0.8765], ["O", 0.5259, 0.0327, 0.634], ["O", 0.1735, 0.8234, 0.632], ["O", 0.8484, 0.1728, 0.9625], ["O", 0.6782, 0.1045, 0.7939], ["Zr", 0.4223, 0.3483, 0.7478], ["Si", 0.7194, 0.6005, 0.7815], ["Si", 0.448, 0.3249, 0.8895], ["N", 0.1713, 0.2042, 0.6782], ["O", 0.5113, 0.8884, 0.9151], ["O", 0.4924, 0.4917, 0.6346], ["Zr", 0.5225, 0.0199, 0.8835], ["O", 0.5536, 0.2563, 0.8989], ["Si", 0.1643, 0.0663, 0.6587], ["O", 0.3187, 0.1346, 0.9657], ["N", 0.0008, 0.5267, 0.6369], ["O", 0.4724, 0.01, 0.709], ["O", 0.1707, 0.1745, 0.8204], ["O", 0.0219, 0.3411, 0.8109], ["O", 0.7756, 0.7967, 0.6768], ["O", 0.5014, 0.7255, 0.6809], ["Si", 0.3634, 0.882, 0.7314], ["Si", 0.1404, 0.1322, 0.7868], ["O", 0.1343, 0.3335, 0.6329], ["O", 0.5439, 0.2092, 0.7627], ["Si", 0.703, 0.3365, 0.92], ["O", 0.0357, 0.0011, 0.9654], ["N", 0.0709, 0.0171, 0.8723], ["O", 0.485, 0.5066, 0.9629], ["O", 0.3584, 0.9317, 0.7652], ["Si", 0.1621, 0.6756, 0.6445], ["O", 0.1968, 0.8063, 0.7216], ["Zr", 0.9145, 0.2603, 0.8489], ["O", 0.7962, 0.6266, 0.8556], ["Zr", 0.9117, 0.4619, 0.6818], ["N", 0.7282, 0.7628, 0.7707], ["N", 0.3152, 0.669, 0.6334], ["O", 0.9749, 0.4389, 0.867], ["Zr", 0.1845, 0.4625, 0.7873], ["N", 0.0121, 0.5493, 0.9625], ["O", 0.6739, 0.1786, 0.8496], ["Si", 0.1251, 0.3237, 0.6683], ["O", 0.6308, 0.8346, 0.9634], ["O", 0.5053, 0.9961, 0.965], ["O", 0.4628, 0.3436, 0.707], ["O", 0.8405, 0.0442, 0.862], ["O", 0.6667, 0.3225, 0.6326], ["Si", 0.4433, 0.7268, 0.8393], ["O", 0.8188, 0.3801, 0.7735], ["Si", 0.6597, 0.846, 0.6689], ["Si", 0.4058, 0.0829, 0.7803], ["O", 0.4411, 0.0846, 0.8141], ["O", 0.0012, 0.3434, 0.6835], ["O", 0.7453, 0.2071, 0.9123], ["O", 0.1209, 0.2965, 0.8647], ["O", 0.6924, 0.9961, 0.6836], ["O", 0.9166, 0.5169, 0.7225], ["Si", 0.5799, 0.0641, 0.8239], ["O", 0.0969, 0.5543, 0.7653], ["O", 0.1676, 0.2744, 0.7682], ["O", 0.0254, 0.3466, 0.9191], ["O", 0.3725, 0.3221, 0.9198], ["N", 0.9791, 0.8768, 0.7278], ["Si", 0.8882, 0.1985, 0.9281], ["O", 0.5381, 0.4752, 0.8721], ["O", 0.8274, 0.8031, 0.8959], ["N", 0.0059, 0.9582, 0.639], ["O", 0.1799, 0.6841, 0.9154], ["O", 0.6938, 0.2298, 0.6802], ["N", 0.5124, 0.9083, 0.8428], ["Si", 0.8513, 0.5507, 0.9497], ["Si", 0.1742, 0.6834, 0.9498], ["Si", 0.7063, 0.2128, 0.7649], ["O", 0.9741, 0.7209, 0.6792], ["Si", 0.9152, 0.8305, 0.7608], ["O", 0.2029, 0.6592, 0.679], ["Si", 0.0817, 0.8466, 0.7067], ["Si", 0.898, 0.7902, 0.657], ["O", 0.2044, 0.3425, 0.9633], ["Si", 0.8656, 0.6725, 0.8882], ["Si", 0.1566, 0.9279, 0.886]]}, "structure_after_r2scan": {"lattice_angstrom": [[9.228, 5.328, 0.0], [-9.228, 5.328, 0.0], [0.0, 0.0, 45.809]], "sites_fractional": [["Si", 0.9949, 0.4995, 0.5995], ["Si", 0.1669, 0.8306, 0.5965], ["Si", 0.9988, 0.99, 0.601], ["Si", 0.1588, 0.3305, 0.5981], ["Si", 0.3322, 0.6639, 0.5969], ["Si", 0.3302, 0.1644, 0.6006], ["Si", 0.4967, 0.4971, 0.599], ["Si", 0.6636, 0.8332, 0.5982], ["Si", 0.4997, 0.0009, 0.5979], ["Si", 0.664, 0.332, 0.5967], ["Si", 0.8289, 0.6635, 0.5969], ["Si", 0.8308, 0.1666, 0.5973], ["C", 0.1641, 0.663, 0.5836], ["C", 0.3325, 0.0, 0.585], ["C", 0.1621, 0.1625, 0.5864], ["C", 0.3301, 0.4956, 0.5848], ["C", 0.4986, 0.8336, 0.5845], ["C", 0.4965, 0.3306, 0.5852], ["C", 0.6625, 0.6656, 0.5848], ["C", 0.8345, 0.9988, 0.5862], ["C", 0.6646, 0.1654, 0.5832], ["C", 0.8297, 0.498, 0.5844], ["C", 0.9982, 0.829, 0.5842], ["C", 0.9956, 0.3333, 0.5845], ["Si", 0.1657, 0.6654, 0.5429], ["Si", 0.3336, 0.0005, 0.5435], ["Si", 0.1654, 0.1653, 0.5442], ["Si", 0.3327, 0.4989, 0.5434], ["Si", 0.4998, 0.8336, 0.5432], ["Si", 0.4988, 0.3325, 0.5436], ["Si", 0.6654, 0.6662, 0.5434], ["Si", 0.8344, 1.0, 0.5439], ["Si", 0.6662, 0.1664, 0.5426], ["Si", 0.8331, 0.4996, 0.5431], ["Si", 0.9997, 0.8329, 0.5432], ["Si", 0.9992, 0.3338, 0.5433], ["C", 0.1667, 0.5, 0.5296], ["C", 0.3333, 0.8333, 0.5296], ["C", 0.1667, 1.0, 0.5296], ["C", 0.3333, 0.3333, 0.5296], ["C", 0.5, 0.6667, 0.5296], ["C", 0.5, 0.1667, 0.5296], ["C", 0.6667, 0.5, 0.5296], ["C", 0.8333, 0.8333, 0.5296], ["C", 0.6667, 1.0, 0.5296], ["C", 0.8333, 0.3333, 0.5296], ["C", 0.0, 0.6667, 0.5296], ["C", 0.0, 0.1667, 0.5296], ["Si", 0.1667, 0.5, 0.4883], ["Si", 0.3333, 0.8333, 0.4883], ["Si", 0.1667, 1.0, 0.4883], ["Si", 0.3333, 0.3333, 0.4883], ["Si", 0.5, 0.6667, 0.4883], ["Si", 0.5, 0.1667, 0.4883], ["Si", 0.6667, 0.5, 0.4883], ["Si", 0.8333, 0.8333, 0.4883], ["Si", 0.6667, 1.0, 0.4883], ["Si", 0.8333, 0.3333, 0.4883], ["Si", 0.0, 0.6667, 0.4883], ["Si", 0.0, 0.1667, 0.4883], ["C", 0.1667, 0.6667, 0.4745], ["C", 0.3333, 0.0, 0.4745], ["C", 0.1667, 0.1667, 0.4745], ["C", 0.3333, 0.5, 0.4745], ["C", 0.5, 0.8333, 0.4745], ["C", 0.5, 0.3333, 0.4745], ["C", 0.6667, 0.6667, 0.4745], ["C", 0.8333, 0.0, 0.4745], ["C", 0.6667, 0.1667, 0.4745], ["C", 0.8333, 0.5, 0.4745], ["C", 0.0, 0.8333, 0.4745], ["C", 0.0, 0.3333, 0.4745], ["Si", 0.1667, 0.6667, 0.4333], ["Si", 0.3333, 0.0, 0.4333], ["Si", 0.1667, 0.1667, 0.4333], ["Si", 0.3333, 0.5, 0.4333], ["Si", 0.5, 0.8333, 0.4333], ["Si", 0.5, 0.3333, 0.4333], ["Si", 0.6667, 0.6667, 0.4333], ["Si", 0.8333, 0.0, 0.4333], ["Si", 0.6667, 0.1667, 0.4333], ["Si", 0.8333, 0.5, 0.4333], ["Si", 0.0, 0.8333, 0.4333], ["Si", 0.0, 0.3333, 0.4333], ["C", 1.0, 0.5, 0.4197], ["C", 0.1667, 0.8333, 0.4197], ["C", 0.0, 0.0, 0.4197], ["C", 0.1667, 0.3333, 0.4197], ["C", 0.3333, 0.6667, 0.4197], ["C", 0.3333, 0.1667, 0.4197], ["C", 0.5, 0.5, 0.4197], ["C", 0.6667, 0.8333, 0.4197], ["C", 0.5, 1.0, 0.4197], ["C", 0.6667, 0.3333, 0.4197], ["C", 0.8333, 0.6667, 0.4197], ["C", 0.8333, 0.1667, 0.4197], ["Si", 1.0, 0.5, 0.3784], ["Si", 0.1667, 0.8333, 0.3784], ["Si", 0.0, 0.0, 0.3784], ["Si", 0.1667, 0.3333, 0.3784], ["Si", 0.3333, 0.6667, 0.3784], ["Si", 0.3333, 0.1667, 0.3784], ["Si", 0.5, 0.5, 0.3784], ["Si", 0.6667, 0.8333, 0.3784], ["Si", 0.5, 1.0, 0.3784], ["Si", 0.6667, 0.3333, 0.3784], ["Si", 0.8333, 0.6667, 0.3784], ["Si", 0.8333, 0.1667, 0.3784], ["C", 0.1667, 0.6667, 0.3646], ["C", 0.3333, 0.0, 0.3646], ["C", 0.1667, 0.1667, 0.3646], ["C", 0.3333, 0.5, 0.3646], ["C", 0.5, 0.8333, 0.3646], ["C", 0.5, 0.3333, 0.3646], ["C", 0.6667, 0.6667, 0.3646], ["C", 0.8333, 0.0, 0.3646], ["C", 0.6667, 0.1667, 0.3646], ["C", 0.8333, 0.5, 0.3646], ["C", 0.0, 0.8333, 0.3646], ["C", 0.0, 0.3333, 0.3646], ["H", 0.1667, 0.6667, 0.3412], ["H", 0.3333, 0.0, 0.3412], ["H", 0.1667, 0.1667, 0.3412], ["H", 0.3333, 0.5, 0.3412], ["H", 0.5, 0.8333, 0.3412], ["H", 0.5, 0.3333, 0.3412], ["H", 0.6667, 0.6667, 0.3412], ["H", 0.8333, 0.0, 0.3412], ["H", 0.6667, 0.1667, 0.3412], ["H", 0.8333, 0.5, 0.3412], ["H", 0.0, 0.8333, 0.3412], ["H", 0.0, 0.3333, 0.3412], ["Si", 0.0013, 0.5057, 0.9999], ["Si", 0.168, 0.8332, 0.004], ["Si", 0.005, 1.0, 0.0009], ["Si", 0.1753, 0.3364, 0.9991], ["Si", 0.3364, 0.6731, 0.0014], ["Si", 0.3343, 0.1646, 0.0011], ["Si", 0.5011, 0.5036, 0.9986], ["Si", 0.6636, 0.8329, 0.9993], ["Si", 0.5036, 0.002, 0.001], ["Si", 0.6741, 0.3369, 0.996], ["Si", 0.8352, 0.6721, 0.999], ["Si", 0.8391, 0.1683, 0.9981], ["C", 0.1681, 0.6671, 0.0152], ["C", 0.3369, 0.0007, 0.015], ["C", 0.1695, 0.1691, 0.0142], ["C", 0.3363, 0.5041, 0.0136], ["C", 0.5027, 0.8366, 0.0152], ["C", 0.5037, 0.3347, 0.011], ["C", 0.6663, 0.6687, 0.013], ["C", 0.8354, 0.9998, 0.0119], ["C", 0.6719, 0.1704, 0.0119], ["C", 0.8331, 0.5007, 0.0135], ["C", 0.0023, 0.8349, 0.0152], ["C", 0.0049, 0.3363, 0.0116], ["Si", 0.1665, 0.6662, 0.0558], ["Si", 0.3341, 0.0001, 0.0557], ["Si", 0.167, 0.1673, 0.0551], ["Si", 0.3339, 0.5008, 0.0548], ["Si", 0.5005, 0.8335, 0.0555], ["Si", 0.5015, 0.3339, 0.0539], ["Si", 0.6661, 0.6668, 0.0543], ["Si", 0.8334, 0.9996, 0.0542], ["Si", 0.6681, 0.1682, 0.0541], ["Si", 0.8325, 0.4994, 0.0543], ["Si", 0.9998, 0.8331, 0.0556], ["Si", 0.0008, 0.3338, 0.054], ["C", 0.1667, 0.5, 0.0686], ["C", 0.3333, 0.8333, 0.0686], ["C", 0.1667, 1.0, 0.0686], ["C", 0.3333, 0.3333, 0.0686], ["C", 0.5, 0.6667, 0.0686], ["C", 0.5, 0.1667, 0.0686], ["C", 0.6667, 0.5, 0.0686], ["C", 0.8333, 0.8333, 0.0686], ["C", 0.6667, 1.0, 0.0686], ["C", 0.8333, 0.3333, 0.0686], ["C", 0.0, 0.6667, 0.0686], ["C", 0.0, 0.1667, 0.0686], ["Si", 0.1667, 0.5, 0.1099], ["Si", 0.3333, 0.8333, 0.1099], ["Si", 0.1667, 1.0, 0.1099], ["Si", 0.3333, 0.3333, 0.1099], ["Si", 0.5, 0.6667, 0.1099], ["Si", 0.5, 0.1667, 0.1099], ["Si", 0.6667, 0.5, 0.1099], ["Si", 0.8333, 0.8333, 0.1099], ["Si", 0.6667, 1.0, 0.1099], ["Si", 0.8333, 0.3333, 0.1099], ["Si", 0.0, 0.6667, 0.1099], ["Si", 0.0, 0.1667, 0.1099], ["C", 0.1667, 0.6667, 0.1237], ["C", 0.3333, 0.0, 0.1237], ["C", 0.1667, 0.1667, 0.1237], ["C", 0.3333, 0.5, 0.1237], ["C", 0.5, 0.8333, 0.1237], ["C", 0.5, 0.3333, 0.1237], ["C", 0.6667, 0.6667, 0.1237], ["C", 0.8333, 0.0, 0.1237], ["C", 0.6667, 0.1667, 0.1237], ["C", 0.8333, 0.5, 0.1237], ["C", 0.0, 0.8333, 0.1237], ["C", 0.0, 0.3333, 0.1237], ["Si", 0.1667, 0.6667, 0.1649], ["Si", 0.3333, 0.0, 0.1649], ["Si", 0.1667, 0.1667, 0.1649], ["Si", 0.3333, 0.5, 0.1649], ["Si", 0.5, 0.8333, 0.1649], ["Si", 0.5, 0.3333, 0.1649], ["Si", 0.6667, 0.6667, 0.1649], ["Si", 0.8333, 0.0, 0.1649], ["Si", 0.6667, 0.1667, 0.1649], ["Si", 0.8333, 0.5, 0.1649], ["Si", 0.0, 0.8333, 0.1649], ["Si", 0.0, 0.3333, 0.1649], ["C", 1.0, 0.5, 0.1785], ["C", 0.1667, 0.8333, 0.1785], ["C", 0.0, 0.0, 0.1785], ["C", 0.1667, 0.3333, 0.1785], ["C", 0.3333, 0.6667, 0.1785], ["C", 0.3333, 0.1667, 0.1785], ["C", 0.5, 0.5, 0.1785], ["C", 0.6667, 0.8333, 0.1785], ["C", 0.5, 1.0, 0.1785], ["C", 0.6667, 0.3333, 0.1785], ["C", 0.8333, 0.6667, 0.1785], ["C", 0.8333, 0.1667, 0.1785], ["Si", 1.0, 0.5, 0.2199], ["Si", 0.1667, 0.8333, 0.2199], ["Si", 0.0, 0.0, 0.2199], ["Si", 0.1667, 0.3333, 0.2199], ["Si", 0.3333, 0.6667, 0.2199], ["Si", 0.3333, 0.1667, 0.2199], ["Si", 0.5, 0.5, 0.2199], ["Si", 0.6667, 0.8333, 0.2199], ["Si", 0.5, 1.0, 0.2199], ["Si", 0.6667, 0.3333, 0.2199], ["Si", 0.8333, 0.6667, 0.2199], ["Si", 0.8333, 0.1667, 0.2199], ["C", 0.1667, 0.6667, 0.2336], ["C", 0.3333, 0.0, 0.2336], ["C", 0.1667, 0.1667, 0.2336], ["C", 0.3333, 0.5, 0.2336], ["C", 0.5, 0.8333, 0.2336], ["C", 0.5, 0.3333, 0.2336], ["C", 0.6667, 0.6667, 0.2336], ["C", 0.8333, 0.0, 0.2336], ["C", 0.6667, 0.1667, 0.2336], ["C", 0.8333, 0.5, 0.2336], ["C", 0.0, 0.8333, 0.2336], ["C", 0.0, 0.3333, 0.2336], ["H", 0.1667, 0.6667, 0.257], ["H", 0.3333, 0.0, 0.257], ["H", 0.1667, 0.1667, 0.257], ["H", 0.3333, 0.5, 0.257], ["H", 0.5, 0.8333, 0.257], ["H", 0.5, 0.3333, 0.257], ["H", 0.6667, 0.6667, 0.257], ["H", 0.8333, 0.0, 0.257], ["H", 0.6667, 0.1667, 0.257], ["H", 0.8333, 0.5, 0.257], ["H", 0.0, 0.8333, 0.257], ["H", 0.0, 0.3333, 0.257], ["O", 0.8123, 0.1764, 0.6332], ["O", 0.3022, 0.6126, 0.8583], ["O", 0.3899, 0.5024, 0.7589], ["Si", 0.342, 0.6319, 0.6684], ["N", 0.8113, 0.514, 0.912], ["N", 0.7083, 0.3623, 0.9578], ["Zr", 0.3999, 0.3403, 0.6665], ["Si", 0.1712, 0.9896, 0.953], ["N", 0.8937, 0.6454, 0.7735], ["Si", 0.6676, 0.1735, 0.6457], ["O", 0.1867, 0.9662, 0.6838], ["N", 0.84, 0.681, 0.9631], ["Si", 0.8986, 0.9654, 0.8862], ["Si", 0.6511, 0.0804, 0.7059], ["N", 0.3332, 0.7043, 0.964], ["O", 0.2853, 0.1119, 0.7725], ["O", 0.3835, 0.6557, 0.8037], ["Si", 0.4965, 0.8468, 0.9502], ["Zr", 0.5155, 0.7105, 0.7671], ["Si", 0.6327, 0.5696, 0.846], ["N", 0.3217, 0.1603, 0.6381], ["O", 0.6127, 0.4569, 0.7583], ["O", 0.577, 0.6846, 0.8427], ["Si", 0.3429, 0.4229, 0.9413], ["O", 0.0372, 0.7476, 0.8828], ["Si", 0.1698, 0.1686, 0.8559], ["O", 0.1771, 0.9708, 0.9196], ["N", 0.7422, 0.1356, 0.7358], ["O", 0.6597, 0.8425, 0.6335], ["O", 0.1735, 0.8386, 0.9659], ["O", 0.9984, 0.9556, 0.784], ["Zr", 0.1591, 0.5028, 0.8919], ["O", 0.2883, 0.4648, 0.6777], ["Si", 0.9327, 0.5203, 0.7584], ["O", 0.3336, 0.2157, 0.8656], ["O", 0.8229, 0.6635, 0.6326], ["O", 0.3213, 0.5198, 0.9177], ["O", 0.428, 0.7578, 0.7339], ["O", 0.8903, 0.0484, 0.9158], ["O", 0.6276, 0.5121, 0.8124], ["O", 0.3178, 0.957, 0.877], ["O", 0.525, 0.028, 0.6341], ["O", 0.1757, 0.8205, 0.6325], ["O", 0.8497, 0.1665, 0.9627], ["O", 0.6796, 0.0935, 0.7945], ["Zr", 0.4166, 0.3288, 0.7479], ["Si", 0.7131, 0.5818, 0.7815], ["Si", 0.4465, 0.315, 0.8901], ["N", 0.1743, 0.2001, 0.6788], ["O", 0.5091, 0.8805, 0.9154], ["O", 0.4925, 0.4899, 0.6346], ["Zr", 0.5209, 0.0105, 0.8837], ["O", 0.5512, 0.2456, 0.8996], ["Si", 0.1661, 0.062, 0.659], ["O", 0.3153, 0.1285, 0.9658], ["N", 0.0017, 0.5236, 0.6373], ["O", 0.4722, 0.9954, 0.7089], ["O", 0.1748, 0.1592, 0.8201], ["O", 0.0256, 0.3276, 0.8102], ["O", 0.7787, 0.7922, 0.6772], ["O", 0.5035, 0.7168, 0.6802], ["Si", 0.3626, 0.8648, 0.7308], ["Si", 0.1384, 0.1126, 0.7867], ["O", 0.1353, 0.3298, 0.6333], ["O", 0.5408, 0.1909, 0.7625], ["Si", 0.7016, 0.328, 0.9205], ["O", 0.0334, 0.9955, 0.9655], ["N", 0.0682, 0.0061, 0.8722], ["O", 0.4829, 0.503, 0.963], ["O", 0.3678, 0.9126, 0.7653], ["Si", 0.1629, 0.6722, 0.6449], ["O", 0.1956, 0.7989, 0.7222], ["Zr", 0.9134, 0.2479, 0.8481], ["O", 0.7953, 0.6166, 0.8554], ["Zr", 0.9116, 0.4531, 0.6815], ["N", 0.7213, 0.7434, 0.7705], ["N", 0.315, 0.665, 0.6337], ["O", 0.9706, 0.4238, 0.867], ["Zr", 0.1838, 0.4482, 0.7861], ["N", 0.011, 0.5453, 0.9629], ["O", 0.6711, 0.166, 0.8497], ["Si", 0.1268, 0.3179, 0.6687], ["O", 0.6295, 0.8308, 0.9639], ["O", 0.5045, 0.9917, 0.9652], ["O", 0.4627, 0.3354, 0.7069], ["O", 0.8379, 0.0329, 0.8617], ["O", 0.6671, 0.3185, 0.6332], ["Si", 0.4402, 0.7134, 0.839], ["O", 0.8162, 0.3656, 0.7734], ["Si", 0.6615, 0.8387, 0.6686], ["Si", 0.4043, 0.0627, 0.78], ["O", 0.439, 0.0683, 0.8139], ["O", 0.0019, 0.3357, 0.6842], ["O", 0.7425, 0.1974, 0.9131], ["O", 0.1189, 0.2838, 0.864], ["O", 0.694, 0.9881, 0.6833], ["O", 0.9125, 0.5041, 0.7222], ["Si", 0.5786, 0.05, 0.824], ["O", 0.0936, 0.5398, 0.7647], ["O", 0.1715, 0.2569, 0.768], ["O", 0.0237, 0.3365, 0.9191], ["O", 0.3723, 0.3153, 0.9203], ["N", 0.9792, 0.8666, 0.7288], ["Si", 0.8858, 0.1885, 0.9281], ["O", 0.5389, 0.4644, 0.8726], ["O", 0.8255, 0.7931, 0.8959], ["N", 0.0077, 0.9555, 0.6392], ["O", 0.1768, 0.6746, 0.9155], ["O", 0.6923, 0.2202, 0.6806], ["N", 0.5111, 0.895, 0.8431], ["Si", 0.8499, 0.5449, 0.9498], ["Si", 0.1725, 0.6767, 0.9498], ["Si", 0.7047, 0.1981, 0.765], ["O", 0.9767, 0.7176, 0.6793], ["Si", 0.9094, 0.8147, 0.7611], ["O", 0.2035, 0.6538, 0.6793], ["Si", 0.0819, 0.84, 0.7069], ["Si", 0.9012, 0.7873, 0.657], ["O", 0.2041, 0.3372, 0.9637], ["Si", 0.8632, 0.6624, 0.8882], ["Si", 0.154, 0.9178, 0.886]]}, "definitions": "The barrier for holes is the channel's valence edge less the insulator's, and that for electrons is the insulator's conduction edge less the channel's. By our own rule, the glass's valence edge passes over one filled level for every 20 anions, which in oxides usually puts it 0.2 to 0.7 eV under the highest, and with nitrogen can put it further. Its conduction edge passes over up to as many empty levels that are spread over fewer than ten atoms.", "run_times": ["r²SCAN and HSE06 on the channel's crystal (8 atoms): 8 s on 16 vCPUs (Intel Xeon).", "melt, quench and vibrations of the glass with PET-MAD, 6 runs (113 atoms): 1,919 to 2,531 s each on 4 vCPUs (AMD EPYC).", "r²SCAN relaxation of the glass in the DFT code, 6 runs (113 atoms): 293 to 877 s each on 16 vCPUs (Intel Xeon).", "levels of the glass in the DFT code, once with HSE06 and twice with dielectric-dependent PBE0, 6 runs (113 atoms): 265 to 465 s each on 16 vCPUs (Intel Xeon).", "melt and quench of the insulator on the channel with PET-MAD, 10 runs (289 atoms): 827 to 1,871 s each on 16 vCPUs (AMD EPYC, Intel Xeon).", "r²SCAN relaxation of the stack in the DFT code, 10 runs (385 atoms): 157 to 227 s each on 16 vCPUs (AMD EPYC, Intel Xeon)."]}